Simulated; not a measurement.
{"formula": "GeS", "space_group": "Pnma", "property": "an error bar on a formation energy", "method": {"name": "BEEF-vdW's ensemble, starting from the crystal as relaxed in r²SCAN+rVV10", "program": "VASP 6.6.1", "settings": {"compare": "elements"}, "run_in": "BEEF-vdW", "as_run": ["Energies in BEEF-vdW, by VASP. Each spread is one standard deviation over its ensemble of functionals, with the structures and densities held.", "The crystal was relaxed again in BEEF-vdW, and its volume grew by 11.3%."], "by_quantity": ["formation energy: BEEF-vdW, with its ensemble's spread"], "in_general": "The crystal, its elements and competing phases are relaxed in BEEF-vdW, a trained functional with an ensemble of variants (Wellendorff et al., 2012). Of our 124 nonmagnetic compounds, 65% had a measured enthalpy within one spread. BEEF-vdW's formation enthalpies were 0.18 eV per atom too shallow for insulators, 0.12 for carbides, nitrides and borides, and about right for intermetallics. The spread misses errors that all variants share, as in NiO. VASP gives the energies, their parts, forces and stresses, and ASE makes the ensemble's members from the parts. Our own scripts step the structures to their minima, take differences between phases, and work out the members' spread and shares."}, "notes": ["Energies in BEEF-vdW, by VASP. Each spread is one standard deviation over its ensemble of functionals, with the structures and densities held.", "It wasn't set against any competing phase."], "caution": "Some of these results are doubtful; see the notes after them.", "values": {"formation_energy_in_BEEF-vdW_in_eV_per_atom": "-0.305 (relaxed again to a volume 11% larger than its ground state's)", "spread_of_the_formation_energy_over_BEEF-vdW's_ensemble_in_eV_per_atom": "0.055 (relaxed again to a volume 11% larger than its ground state's)"}, "structure": {"cell": {"a": 10.574, "b": 3.604, "c": 4.424}, "sites": [["Ge", "4c", 0.1244, 0.25, 0.1302], ["S", "4c", 0.3476, 0.25, 0.9902]], "relaxed_in": "r²SCAN+rVV10", "starting_structure": "a measured one from the Crystallography Open Database"}, "notes_on_the_results": {"notes": ["The crystal was relaxed again in BEEF-vdW, and its volume grew by 11.3%.", "Formation energy: −0.305 eV per atom, with a spread of 0.055, from Ge (space group Fd-3m) and orthorhombic S₈ (space group Fddd).", "In BEEF-vdW the crystal relaxed again to a volume 11% larger than its ground state's. So a difference from a value for the ground state's structure may be partly the structure's."], "on_the_method": {"uncertainty_of_the_calculation": {"formation energy": "0.06 eV per atom"}}}, "run_times": {"this_calculation": ["VASP, BEEF-vdW single point (8 atoms, 32 k-points, light settings): 24 s on 16 vCPUs (AMD EPYC).", "The learned potential PET-OMat, finite-difference Hessian to precondition DFT's relaxation, 2 runs (8 atoms): 8 to 11 s each on 4 vCPUs (AMD EPYC).", "VASP, BEEF-vdW relaxation, 2 runs (8 atoms): 1.9 min (32 k-points, 6 steps) and 2.1 min (100 k-points, 4 steps) on 16 vCPUs (Intel Xeon).", "VASP, BEEF-vdW single point with its error ensemble, 2 runs: 20 s (2 atoms, 13×13×13 k-mesh) and 51 s (8 atoms, 100 k-points) on 16 vCPUs (AMD EPYC).", "VASP, BEEF-vdW single point with its error ensemble (32 atoms, 32 k-points): 2.8 min on 32 vCPUs (AMD EPYC).", "Together these used 3.0 vCPU-hours."]}}